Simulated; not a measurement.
{"formula": "Ac3MoN5", "space_group": "I4/mcm", "property": "refractive index and optical absorption", "method": {"name": "r²SCAN by independent particles, moved to HSE06's gap, without excitons, local fields, phonons or spin–orbit coupling", "program": "dft", "known_error": "In our tests on 54 crystals with direct gaps over 1.2 eV, it missed the refractive index measured below the gap by 3% on average, while Abbe numbers were about a quarter too high, and absorption near the edge was often only half the measured."}, "notes": ["The onsets share the error of HSE06's gap. In our tests on 150 semiconductors to which it gave 1 to 4 eV, HSE06 missed the measured gap by 0.3 eV on average, and was up to about 1 eV too narrow in ionic ones.", "Coordinates of k are in the reciprocal axes of the conventional cell.", "The remaining notes are on the crystal's structure and ground state.", "With spin–orbit coupling a gap in r²SCAN is usually too narrow, so it needn't be nearer the real one than the gap without."], "caution": "Some of these results are doubtful; see the notes after them.", "structure": {"cell": {"a": 7.204, "c": 11.937}, "sites": [["Ac", "4a", 0, 0, 0.25], ["Ac", "8h", 0.1789, 0.6789, 0], ["Mo", "4b", 0, 0.5, 0.25], ["N", "4c", 0, 0, 0], ["N", "16l", 0.1444, 0.6444, 0.3446]], "relaxed_in": "r²SCAN", "starting_structure": "a calculated one from the Alexandria database"}, "values": {"refractive_index_at_long_wavelengths": 2.76, "electronic_permittivity": 7.6, "refractive_index_at_589_nm": 3.03, "refractive_index_at_589_nm_by_polarisation": {"across c": 2.97, "along c": 3.13}, "birefringence_at_long_wavelengths": 0.087, "birefringence_at_589_nm": 0.159, "abbe_number": null, "onset_of_direct_absorption_at_1_per_μm_eV": 2.24, "onset_above_band_gap_eV": 0.73, "onset_of_direct_absorption_at_10_per_μm_eV": 3.07, "direct_absorption_at_589_nm_per_μm": 0.4, "efficiency_of_an_ideal_solar_cell_0.5_μm_thick_by_direct_absorption_percent": 13.4}, "ground_state": {"method": "r²SCAN", "program": "dft", "energy_above_hull_meV_per_atom": 0, "magnetic_order": "none"}, "notes_on_the_results": {"notes": ["Every transition is moved up by 0.55 eV, which makes the least direct gap 1.53 eV, as in HSE06. That is also its band gap, to within 0.02 eV.", "The transition across r²SCAN's least direct gap, at a point near k = (0, 0, 0.64), is forbidden or nearly so: its Kane energy 2|p|²/m is under 0.01 eV. The first transition at that point whose mean Kane energy is 1 eV or more lies 2.37 eV higher.", "Direct absorption that is under 1 per μm, but can still matter in a thick piece, begins at the least direct gap of 1.53 eV.", "The polarisations' onsets lie close together: their spread, from where one reaches 1 per μm to where all do, is 0.01 eV.", "Up to 9 eV, the mean ε₂, smoothed by 0.1 eV, has peaks of 6.2 at 3.9 eV, 8.7 at 4.8 eV and 9.3 at 6.4 eV.", "Light of 589 nm lies above the direct gap, so the index there is the real part of a complex one, which we haven't tested and which can change fast with the wavelength. The mean index rises by 0.2406 from 656 to 486 nm, for an Abbe number of 8.4, which doesn't count, since the crystal absorbs at or near those wavelengths.", "Sunlight (AM1.5G) offers 28.7 mA/cm² above the band gap of 1.51 eV, of which a film 500 nm thick on a mirror, with no reflection at its front, absorbs 12.2. With only the radiative loss of a perfect absorber with that gap, a film's efficiency would be 13.4%.", "Spin–orbit coupling, which is left out, narrows the least direct gap by 0.12 eV, and may move the onsets by as much.", "The remaining notes are on the crystal's structure and ground state.", "At its size, the gap in r²SCAN is typically 20 to 40% too narrow, by our tests, and can be under half the real one."]}, "run_times": {"this_property": ["HSE06 single point with band energies (18 atoms, 32 k-points, bands at 2 k-points): 21 s on 32 vCPUs (Intel Xeon).", "r²SCAN single point with independent-particle optics, 2 runs (18 atoms, 5×5×5 k-mesh): 56 s (1 k-point for the optics, 107 empty bands) and 16 min (145 empty bands, k·p interpolation between the k-points) on 4 vCPUs (Intel Xeon).", "Together these used 77 vCPU-minutes."]}}